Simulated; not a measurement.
{"formula": "CaMgPtSn", "space_group": "Cmc2_1", "property": "relaxed structure and formation energy", "method": {"name": "r²SCAN", "program": "our DFT code", "known_error": "On alloys and other crystals with few anions or none in our tests, it missed measured formation enthalpies by 0.05 eV per atom and volumes by 1.5% on average. Its competing phases and elements may have used one too. Put on one zero, their energies agreed within 0.13 meV per atom in nine of ten, but about one magnetic run in fifty ended in another state."}, "notes": ["A learned potential took the relaxation's first steps, and DFT finished it. No distortion of lower symmetry was looked for, except any that an order of spins or orbitals brings, so the crystal may be unstable against one.", "The values with spin–orbit coupling rest on a further run, with no atom moved. All the others leave it out. In our tests on six compounds, our DFT code and VASP differed by 0.01 eV per atom on average in the coupling's effect on the formation energy.", "The hull is built from a list of measured and predicted phases of these elements, in the same method. Most of those were relaxed by a learned potential and then loosely by DFT, which in a few left the potential's cell as it was.", "In our tests the cohesive energies of 22 transition metals missed by 0.4 eV per atom on average, and a compound carries its elements' errors in proportion.", "The states at the Fermi level are averaged over about 0.1 eV.", "The formation energy is relative to fcc Ca, hcp Mg, fcc Pt and grey Sn.", "Our list of phases has no other structure of this formula, so none was compared.", "r²SCAN puts grey tin, the reference for Sn, about 0.1 eV per atom too far below white tin, the metal (against the real difference in Mehl et al., arXiv:2010.07168). So a metal's formation energy can be about 0.1 eV too high for each Sn atom, as our fit to measured intermetallics also finds, with a wide scatter. That changes its energy above the hull only where elemental Sn is a competing phase."], "values": {"formation_energy_eV_per_atom": -0.856, "energy_above_hull_meV_per_atom": 0, "cohesive_energy_eV_per_atom": 4.04, "band_gap_eV": 0.0, "states_at_fermi_level_per_eV_per_atom": 0.36, "unenhanced_sommerfeld_coefficient_mJ_per_K2_per_mol_of_atoms": 0.84, "density_g_per_cm3": 7.08, "volume_Å3_per_atom": 22.17, "magnetic_order": "none", "formation_energy_with_spin_orbit_eV_per_atom": -0.84, "band_gap_with_spin_orbit_eV": 0.0, "states_at_fermi_level_with_spin_orbit_per_eV_per_atom": 0.37, "dimensions_of_bonding": 3, "is_polar": true, "nearest_neighbours_Å": {"Mg–Pt": 2.71, "Pt–Sn": 2.72, "Ca–Pt": 2.93}, "neighbours": {"Ca": "3 Pt (1 at 2.93 and 2 at 3.14 Å), 5 Mg (1 at 3.25, 2 at 3.39 and 2 at 3.52 Å) and 5 Sn (2 at 3.34, 1 at 3.40 and 2 at 3.42 Å)", "Mg": "3 Pt (1 at 2.71 and 2 at 2.74 Å), 4 Sn (1 at 3.04, 2 at 3.13 and 1 at 3.23 Å) and 5 Ca (1 at 3.25, 2 at 3.39 and 2 at 3.52 Å)", "Pt": "3 Mg (1 at 2.71 and 2 at 2.74 Å), 3 Sn (1 at 2.72 and 2 at 2.82 Å) and 3 Ca (1 at 2.93 and 2 at 3.14 Å)", "Sn": "3 Pt (1 at 2.72 and 2 at 2.82 Å), 4 Mg (1 at 3.04, 2 at 3.13 and 1 at 3.23 Å) and 5 Ca (2 at 3.34, 1 at 3.40 and 2 at 3.42 Å)"}, "lowest_mixture_of_other_formulas": [{"formula": "CaPtSn", "space_group": "Pnma", "share_of_atoms": 0.45, "formation_energy_eV_per_atom": -1.0, "structure_is_from": "the Materials Project"}, {"formula": "CaMgSn", "space_group": "Pnma", "share_of_atoms": 0.3, "formation_energy_eV_per_atom": -0.65, "structure_is_from": "the Materials Project"}, {"formula": "Mg3Pt2", "space_group": "C2/c", "share_of_atoms": 0.25, "formation_energy_eV_per_atom": -0.82, "structure_is_from": "our own calculations"}], "energy_above_that_mixture_meV_per_atom": -7}, "structure": {"cell": {"a": 4.422, "b": 10.315, "c": 7.779}, "sites": [["Ca", "4a", 0, 0.0629, 0], ["Mg", "4a", 0, 0.3412, 0.1944], ["Pt", "4a", 0, 0.2212, 0.5044], ["Sn", "4a", 0, 0.3571, 0.8038]], "relaxed_in": "r²SCAN", "before_relaxation": {"source": "a calculated one from the Open Quantum Materials Database", "space_group": "Cmc2_1", "cell": {"a": 4.432, "b": 10.358, "c": 7.829}, "sites": [["Ca", "4a", 0, 0.064, 0], ["Mg", "4a", 0, 0.3434, 0.194], ["Pt", "4a", 0, 0.2213, 0.5025], ["Sn", "4a", 0, 0.359, 0.8018]]}}, "notes_on_the_results": {"notes": ["The relaxed crystal is itself among the listed phases, one from OQMD.", "No moments survive from a start with parallel spins."]}, "run_times": {"relaxation_and_ground_state": ["The learned potential PET-MAD, first guess at the structure, which DFT may not use (8 atoms): 13 s on 4 vCPUs (AMD EPYC).", "Our DFT code, r²SCAN single point, 4 runs (8 atoms): from 15 s (240 k-points, light settings) to 43 s (540 k-points) on 4 vCPUs (AMD EPYC), summing to 1.7 min.", "Our DFT code, r²SCAN relaxation, 2 runs (8 atoms, 4 steps): 11 s (240 k-points) and 16 s (540 k-points) on 16 vCPUs (AMD EPYC).", "Our DFT code, r²SCAN single point with band energies (8 atoms, 240 k-points, bands at 244 k-points): 21 s on 16 vCPUs (AMD EPYC).", "Our DFT code, r²SCAN single point with density of states (8 atoms, 108 k-points, 864-point k-mesh for the density of states): 31 s on 4 vCPUs (AMD EPYC).", "Our DFT code, r²SCAN+SOC single point with density of states (8 atoms, 108 k-points, 864-point k-mesh for the density of states): 41 s on 16 vCPUs (AMD EPYC).", "Together these used 34 vCPU-minutes."]}}